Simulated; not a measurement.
{"formula": "Tl4Sn5Sb8Se24", "space_group": "C2/m", "property": "Mössbauer parameters", "of": {"nucleus": "119Sn"}, "method": {"name": "r²SCAN+rVV10", "program": "dft", "known_error": "In our tests its isomer shifts missed 27 measured ones by 0.12 mm/s on average, and its splittings were typically a quarter off, and too large for tin(II)."}, "notes": ["The parameters are for atoms at rest. Velocities are for the γ ray of 23.87 keV. The splitting has the sign of eQVzz, for the excited level's tabulated quadrupole moment Q of −132 mb (Stone, IAEA, INDC(NDS)-0833, 2021). A site's number counts its element's sites in the structure's order.", "The isomer shift is against CaSnO₃ or SnO₂, from the density at the nucleus by a straight line that is fitted to the measured shifts of 27 sites. How well it ranks similar crystals hasn't been tested.", "Spin–orbit coupling is left out, which can move the gradients at and beside Tl, Sn and Sb. In our tests it moved some heavy elements' by next to nothing, and Bi's in Bi₂Se₃ by over half."], "caution": "The crystal's structure or ground state is in some doubt; see the notes after the results.", "structure": {"cell": {"a": 43.002, "b": 3.962, "c": 13.413, "beta": 99.81}, "sites": [["Tl", "4i", 0.0039, 0, 0.351], ["Tl", "4i", 0.2922, 0, 0.9105], ["Sn", "2a", 0, 0, 0], ["Sn", "4i", 0.1404, 0, 0.3058], ["Sn", "4i", 0.2872, 0, 0.5594], ["Sb", "4i", 0.0872, 0, 0.5911], ["Sb", "4i", 0.1887, 0, 0.793], ["Sb", "4i", 0.3895, 0, 0.1348], ["Sb", "4i", 0.4308, 0, 0.8322], ["Se", "4i", 0.0629, 0, 0.0157], ["Se", "4i", 0.0695, 0, 0.7686], ["Se", "4i", 0.0797, 0, 0.3253], ["Se", "4i", 0.1584, 0, 0.9464], ["Se", "4i", 0.203, 0, 0.2974], ["Se", "4i", 0.2254, 0, 0.5829], ["Se", "4i", 0.2713, 0, 0.1296], ["Se", "4i", 0.3489, 0, 0.548], ["Se", "4i", 0.3642, 0, 0.2974], ["Se", "4i", 0.3652, 0, 0.8357], ["Se", "4i", 0.4561, 0, 0.4646], ["Se", "4i", 0.4981, 0, 0.8559]], "relaxed_in": "r²SCAN+rVV10", "starting_structure": "a measured one from the Crystallography Open Database"}, "values": {"sites": {"Sn1": {"isomer_shift_mm_per_s": 1.46, "quadrupole_splitting_mm_per_s": 0.53, "Vzz_1e21_V_per_m2": -6.39, "asymmetry": 0.11, "Vzz_axis": "towards a neighbouring Se"}, "Sn2": {"isomer_shift_mm_per_s": 1.47, "quadrupole_splitting_mm_per_s": 0.29, "Vzz_1e21_V_per_m2": -3.45, "asymmetry": 0.33, "Vzz_axis": "towards a neighbouring Se"}, "Sn3": {"isomer_shift_mm_per_s": 1.55, "quadrupole_splitting_mm_per_s": 0.25, "Vzz_1e21_V_per_m2": -2.94, "asymmetry": 0.39, "Vzz_axis": "along a (towards a neighbouring Se)"}}, "mean_isomer_shift_mm_per_s": 1.5}, "ground_state": {"method": "r²SCAN+rVV10", "program": "dft", "energy_above_hull_meV_per_atom": 2, "magnetic_order": "none"}, "notes_on_the_results": {"notes": ["By Löwdin's projections, Sn1's valence shell holds 1.28 s and 2.06 p electrons, of which the p orbital along the axis of Vzz holds 0.70 electrons, and the two across it 0.68 each on average; Sn2's valence shell holds 1.29 s and 2.07 p electrons, of which the p orbital along the axis of Vzz holds 0.69 electrons, and the two across it 0.69 each on average; Sn3's valence shell holds 1.31 s and 2.06 p electrons, of which the p orbital along the axis of Vzz holds 0.69 electrons, and the two across it 0.68 each on average. These counts move charge from anions to cations, so they compare only between sites with like neighbours, and to about 0.03 electron. In our tests an imbalance of under 0.2 electron followed the gradient poorly. In a few test crystals an s electron was worth about +3.6 mm/s of shift, and a p electron −0.4.", "The remaining notes are on the crystal's structure and ground state.", "The ground state's bands, in r²SCAN+rVV10, touch or overlap only slightly, and that functional can close a real gap."]}, "run_times": {"this_property": ["r²SCAN+rVV10 single point with electric field gradients, 2 runs (41 atoms): 31 s (45 k-points) and 4.0 min (160 k-points) on 16 vCPUs.", "r²SCAN+rVV10 single point (41 atoms, 160 k-points): 2.8 min on 16 vCPUs (AMD EPYC).", "Together these used 2.0 vCPU-hours."]}}